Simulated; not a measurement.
{"formula": "MgCd7O8", "space_group": "P3m1", "property": "doping limits", "method": {"name": "r²SCAN supercells of the charged native defects, at one k-point, corrected for their size, and set against HSE06's band edges", "program": "VASP 6.6.1, with our DFT code for the band edges and the permittivity, and pydefect 0.10.1 for the correction", "known_error": "Where two crystals' limits differed by 0.75 eV or more, the one with the lower value had reached the higher measured carrier density in 26 of 26 p-type pairs, mostly against three oxides, and 36 of 47 n-type ones, and in wide gaps the limits can be too hopeful by 0.7 eV or more."}, "notes": ["A limit is the Fermi level at which the first of these native defects costs nothing, and says nothing of whether a dopant dissolves or is shallow.", "The remaining notes are on the crystal's structure and ground state.", "The gap of an oxide of Zn, Cd, In or tetravalent Sn in r²SCAN is often half the real one."], "caution": "Some of these results are doubtful; see the notes after them.", "structure": {"cell": {"a": 7.184, "c": 5.597}, "sites": [["Mg", "1a", 0, 0, 0], ["Cd", "1b", "1/3", "2/3", 0.4919], ["Cd", "3d", 0.5026, 0.4974, 0.9916], ["Cd", "3d", 0.8376, 0.1624, 0.498], ["O", "1a", 0, 0, 0.3512], ["O", "1b", "1/3", "2/3", 0.8873], ["O", "3d", 0.5019, 0.4981, 0.3877], ["O", "3d", 0.8464, 0.1536, 0.8947]], "relaxed_in": "r²SCAN", "starting_structure": "a calculated one, made by putting other elements into a structure from the Materials Project or the Crystallography Open Database and relaxing it with the learned potential PET-OMat"}, "values": {"host_band_gap_eV": 1.46, "p_type_limit_above_valence_band_eV": 0.47, "n_type_limit_below_conduction_band_eV": -2.05, "growth_for_these_limits": "the best for each doping"}, "ground_state": {"method": "r²SCAN", "program": "our DFT code", "energy_above_hull_meV_per_atom": 89, "magnetic_order": "none"}, "notes_on_the_results": {"notes": ["The limits are from vacancies of Mg, Cd and O; interstitial Mg, Cd and O; the antisites O on Mg, O on Cd, Mg on O and Cd on O. Of the sites of O, only three were calculated. Net charges are in brackets, with any spin. With its electrons paired, each is taken at its usual charges, or, if it has none, at growing charges of both signs, up to one that is too great for it, and beyond 4 only as far as its ions' full charges lead. Unpaired electrons are tried where one of those states has a level for them. A listed state needn't be the defect's stable one anywhere in the gap, and at a high charge may include carriers that the host traps beside it. The supercell has 96 atoms, and its images lie 11.2 Å apart. There, at one mean-value k-point, away from Γ, VASP relaxed 93 defect structures with PBEsol, and then, with r²SCAN, each defect's best at each charge that it held. A relaxation stops, often at its first step in the second functional, once it is predicted to gain under 4 meV more in the first or 8 meV in the second, and that gain is counted. One that runs out of steps may have up to 50 meV left. The size correction (after Kumagai and Oba) uses a static permittivity of 9.7 to 11.0 by axis, from our DFT code's perturbation theory with r²SCAN. That functional gives this crystal a direct gap of only 0.51 eV, so the permittivity is a rough one, from a coarse k-mesh that avoids the points of high symmetry.", "Aligned by the mean electrostatic potential, HSE06's valence-band top lies 0.67 eV below r²SCAN's, and its conduction-band bottom 0.30 eV above r²SCAN's, whose gap is 0.49 eV with the supercell's settings. The chemical potentials are bounded by the crystal's competing phases, calculated in our DFT code with r²SCAN at 0 K, and by O₂ at 1000 K and 1 bar, with free energies from CODATA and the NIST-JANAF tables. Any lower form of its own formula is ignored. These energies put the crystal 89 meV per atom above its competing phases of other formulas, so it is taken as level with them, which narrows the chemical potentials' range or fixes them. No growth is in equilibrium with so unstable a crystal. Its own atoms' chemical potentials are on average 0.09 eV higher than those that are used, and one element's may be many times that, which could shift a limit either way.", "p-type limit: 0.47 eV, counted from the valence-band top into the gap. With the Fermi level there, interstitial Mg (2+) costs nothing. This is with chemical potentials, counted from the elements at 0 K, of −4.85 eV for Mg, −1.41 eV for Cd and −1.10 eV for O, in equilibrium with O₂ gas at 1000 K and 1 bar, solid CdO from the Materials Project and solid MgO from the Materials Project.", "In that growth, with the Fermi level at the valence-band top, the formation energies, in the order in which the donors would pin it, are −0.93 eV for interstitial Mg (2+), −0.82 eV for interstitial Cd (2+), −0.81 eV for the O vacancy (2+), −0.56 eV for Cd on O (4+), −0.18 eV for Cd on O (2+), −0.27 eV for Mg on O (4+), 1.06 eV for Mg on O (2+), 3.97 eV for O on Cd (2+), 4.08 eV for O on Cd (+, spin 1/2) and 4.35 eV for O on Mg (+, spin 1/2). Interstitial Mg (2+) has 6 O at 2.07 to 2.31 Å.", "n-type limit: −2.05 eV, counted from the conduction-band bottom into the gap, and so inside the band. Only with the Fermi level there would interstitial O (2−) cost nothing. This is with chemical potentials, counted from the elements at 0 K, of −3.43 eV for Mg, 0.00 eV for Cd and −2.51 eV for O, in equilibrium with elemental Cd, solid CdO from the Materials Project and solid MgO from the Materials Project.", "In that growth, with the Fermi level at the conduction-band bottom, the formation energies, in the order in which the acceptors would pin it, are 4.09 eV for interstitial O (2−), 4.69 eV for the Cd vacancy (2−), 5.02 eV for the Mg vacancy (2−), 11.06 eV for O on Cd (4−), 9.85 eV for O on Cd (3−, spin 1/2), 3.81 eV for interstitial O (−, spin 1/2), 7.98 eV for O on Cd (2−), 8.30 eV for O on Mg (2−), 5.23 eV for the Mg vacancy (−, spin 1/2), 5.55 eV for the Cd vacancy (−, spin 1/2), 7.44 eV for O on Cd (−, spin 1/2) and 7.75 eV for O on Mg (−, spin 1/2). Where a defect costs more at a greater charge, by these energies it never takes that charge with the Fermi level in the gap. Interstitial O (2−) has 6 Cd at 2.30 to 2.34 Å and 3 O at 2.74 Å.", "O on Mg (2+), O on Cd (4+) and O on Cd (3+) are left out, since each doesn't hold that charge here, and takes electrons from the valence band or from distant atoms. Mg on O (3+), O on Mg (4−), O on Mg (3−), Mg on O (2−), Mg on O (−), Cd on O (2−) and Cd on O (−) are left out, since each doesn't hold that charge here, and gives electrons to the conduction band or to distant atoms. Whether a defect holds a charge was tested only in PBEsol or r²SCAN, so a state that is left out might be held with the Fermi level between r²SCAN's band edge and HSE06's. Both limits lie beyond r²SCAN's own band edges, so such a state could pin the Fermi level sooner. A hole or an electron in a wide orbital that is made of a band's own states is taken to move with that band's edge from r²SCAN to HSE06. The formation energies above include that change, which is 0.67 eV for the Cd vacancy (−, spin 1/2). Far inside a band, a charge state that wasn't calculated can form first. So may one that the defect doesn't hold at the band's edge. Such a limit can therefore be too hopeful, by up to about 1 eV."]}, "run_times": {"this_property": ["Our DFT code, r²SCAN single point (16 atoms, 48 k-points): 10 s on 4 vCPUs (Intel Xeon).", "Our DFT code, HSE06 single point (16 atoms, 80 k-points): 66 s on 16 vCPUs (AMD EPYC).", "Our DFT code, r²SCAN single point with band energies (16 atoms, 96 k-points, bands at 4 k-points): 20 s on 4 vCPUs (AMD EPYC).", "Our DFT code, r²SCAN DFPT permittivity and Born charges with their ground state (16 atoms, 36 k-points): 3.5 min on 16 vCPUs (AMD EPYC).", "Our DFT code, r²SCAN DFPT Γ-point phonons with their ground state (16 atoms, 36 k-points): 27 min on 16 vCPUs (AMD EPYC).", "pydefect, finite-size charge corrections, 115 runs: 2 to 4 s each on 4 vCPUs, summing to 4.8 min.", "Its runs, timed or not, include those on the perfect crystal, and any on an element, but not those behind its hull of competing phases."]}}